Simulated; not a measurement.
{"formula": "NiTi2O5", "space_group": "Cmcm", "property": "surface energy and band edges", "of": {"face": "(0 0 1)", "termination": "half a plane of NiO, with O at 1.37 Å beneath it as cut"}, "method": {"name": "r²SCAN+U (U = 2.4 eV on Ni and 1.4 eV on Ti) on a slab", "program": "dft", "known_error": "Magnets with a gap are untested, and on ten faces of other crystals ionisation energies were on average 0.8 eV too low in r²SCAN and 0.4 eV off in HSE06, and up to 1.7 and 1.1 too low. No slab in those tests had a U."}, "notes": ["The slab was started in the crystal's magnetic order, and no other was tried at the face.", "The band edges are the crystal's own, and leave out the face's states in the gap.", "The moments are sizes, for each element's outermost atoms, however deep those lie. Each is within a sphere whose radius is about 0.4 of its atom's shortest bond, so a change in that bond at the face changes the value by that alone.", "The cut leaves half of one plane on each side, and a face that ends in a whole plane can have very different values.", "The cut breaks 11.0 Ni–O (1.97 to 2.20 Å) and 5.5 Ti–O (2.01 Å) bonds per nm², for the two new faces together.", "With a U, the d or f electrons at a face may have several states, and no other was sought.", "The slab is bare and stoichiometric. A learned potential (PET-OMat) chose its cut and starting positions, from which r²SCAN+U relaxed it, with its middle held. A reconstruction may have been missed.", "The remaining notes are on the crystal's structure and ground state.", "In our tests on oxides of divalent Mn or Ni, the gap in r²SCAN with a U was mostly too narrow, by up to 1.8 eV.", "r²SCAN+U can choose the wrong magnetic order, or give one to a crystal that really has none."], "structure": {"cell": {"a": 3.788, "b": 9.613, "c": 9.963}, "sites": [["Ni", "4c", 0, 0.1941, 0.25], ["Ti", "8f", 0, 0.1354, 0.5678], ["O", "4c", 0, 0.7758, 0.25], ["O", "8f", 0, 0.0467, 0.1128], ["O", "8f", 0, 0.3153, 0.0624]], "relaxed_in": "r²SCAN+U (U = 2.4 eV on Ni and 1.4 eV on Ti)", "starting_structure": "a calculated one from the Open Quantum Materials Database", "slab": {"atoms": 96, "thickness_A": 29.9, "surface_cell": {"a": 3.79, "b": 9.61, "gamma": 90.0}}}, "values": {"surface_energy_J_per_m2": 1.03, "ionisation_energy_eV": 5.95, "electron_affinity_eV": 3.43, "gap_at_face_eV": 2.42, "empty_surface_states_below_conduction_bottom_eV": 0.1, "tensile_surface_stress_averaged_over_directions_N_per_m": 0.4, "outer_atoms_move_out_from_slab_middle_A": {"Ni": -0.2, "O": -0.14}, "moment_within_spheres_of_topmost_atoms_μB": {"Ni": 1.62}, "their_moment_within_spheres_in_the_crystal_μB": {"Ni": 1.68}}, "ground_state": {"method": "r²SCAN+U", "program": "dft", "energy_above_hull_meV_per_atom": 34, "magnetic_order": "antiferromagnetic"}, "notes_on_the_results": {"notes": ["A calculation of the band edges in HSE06 failed.", "Another cut of this face gives 0.98 J/m², as the mean of its two sides."]}, "run_times": {"this_property": ["The learned potential PET-OMat, first guess at the structure, which DFT may not use (16 atoms): 8 s on 4 vCPUs (Intel Xeon).", "The learned potential PET-OMat, screening and relaxations of candidate slabs, 4 runs: from 68 s (at most 96 atoms, 1 face) to 7.7 min (at most 96 atoms, 13 faces) on 16 vCPUs (AMD EPYC), summing to 16 min.", "r²SCAN+U relaxation in a fixed cell, 8 runs (spin-polarised, cell with vacuum): from 58 s (32 atoms, 25 k-points, 6 steps) to 5.7 min (144 atoms, 4 k-points, 8 steps) on 16 vCPUs (AMD EPYC), summing to 24 min.", "r²SCAN+U single point, 15 runs (spin-polarised): from 27 s (32 atoms, 16 k-points, cell with vacuum) to 5.3 min (144 atoms, 9 k-points, cell with vacuum) on 16 vCPUs (AMD EPYC), summing to 25 min.", "r²SCAN+U single point, 2 runs (16 atoms, spin-polarised): 43 s (108 k-points) and 54 s (84 k-points) on 4 vCPUs (AMD EPYC).", "r²SCAN+U single point with band energies, 4 runs (spin-polarised, cell with vacuum): from 2.7 min (48 atoms, 36 k-points, bands at 43 k-points) to 9.1 min (144 atoms, 9 k-points, bands at 12 k-points) on 16 vCPUs (AMD EPYC), summing to 22 min.", "r²SCAN+U single point with band energies (16 atoms, 81 k-points, bands at 1 k-point, spin-polarised): 38 s on 4 vCPUs (AMD EPYC).", "HSE06 single point with band energies (16 atoms, 81 k-points, bands at 2 k-points, spin-polarised): 92 s on 16 vCPUs (AMD EPYC).", "HSE06 single point, 2 runs (spin-polarised, cell with vacuum): 26 min (32 atoms, 16 k-points) and 52 min (48 atoms, 6 k-points) on 16 vCPUs (AMD EPYC).", "HSE06 single point, unfinished (96 atoms, 4 k-points, spin-polarised, cell with vacuum): 5.0 h on 32 vCPUs (AMD EPYC).", "HSE06 single point, unfinished (64 atoms, 8 k-points, spin-polarised, cell with vacuum): 5.0 h on 16 vCPUs (AMD EPYC).", "Together these used 284 vCPU-hours.", "These runs were for 4 cuts of its faces together."]}}